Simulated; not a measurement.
{"formula": "C20H13ClO2S", "space_group": "P-1", "property": "effective masses", "method": {"name": "r²SCAN+rVV10 without spin–orbit coupling or phonons, as the bare bands' conductivity masses, averaged over each edge's carriers at 300 K", "program": "The DFT code and BoltzTraP2 26.3.1"}, "notes": ["A carrier's mass is the harmonic mean over directions.", "The distance to the next band is the least at one k-point, among the states within 0.1 eV of the edge.", "Coordinates of k are in the reciprocal axes of the conventional cell.", "The remaining notes are on the crystal's structure and ground state.", "In a crystal of molecules, the gap in r²SCAN+rVV10 was typically 35 to 45% narrower than by G₀W₀ in our tests."], "structure": {"cell": {"a": 8.154, "b": 9.145, "c": 11.118, "alpha": 74.53, "beta": 84.31, "gamma": 70.95}, "sites": [["C", "2i", -0.009, 0.4919, 0.1948], ["C", "2i", 0.0268, 0.0554, 0.6896], ["C", "2i", 0.0575, 0.4301, 0.7099], ["C", "2i", 0.0737, 0.805, 0.2804], ["C", "2i", 0.1375, 0.5326, 0.8636], ["C", "2i", 0.1087, 0.0161, 0.1338], ["C", "2i", 0.1476, 0.0171, 0.5894], ["C", "2i", 0.162, 0.1347, 0.4822], ["C", "2i", 0.1617, 0.8488, 0.1649], ["C", "2i", 0.17, 0.1069, 0.0306], ["C", "2i", 0.229, 0.3815, 0.6686], ["C", "2i", 0.2522, 0.8587, 0.5984], ["C", "2i", 0.2793, 0.0955, 0.3882], ["C", "2i", 0.3098, 0.481, 0.8257], ["C", "2i", 0.2785, 0.7666, 0.0862], ["C", "2i", 0.2887, 0.0249, 0.954], ["C", "2i", 0.3558, 0.407, 0.7275], ["C", "2i", 0.3394, 0.8581, 0.9824], ["C", "2i", 0.3697, 0.8202, 0.5039], ["C", "2i", 0.3842, 0.9387, 0.3985], ["H", "2i", 0.0793, 0.2571, 0.4707], ["H", "2i", 0.1039, 0.5934, 0.9382], ["H", "2i", 0.1268, 0.4511, 0.1682], ["H", "2i", 0.1304, 0.2359, 1.0097], ["H", "2i", 0.2628, 0.3251, 0.5913], ["H", "2i", 0.2418, 0.7664, 0.6801], ["H", "2i", 0.289, 0.1886, 0.3068], ["H", "2i", 0.3211, 0.6378, 0.1067], ["H", "2i", 0.3427, 0.0899, 0.8726], ["H", "2i", 0.4078, 0.5028, 0.8707], ["H", "2i", 0.4517, 0.6973, 0.5148], ["H", "2i", 0.477, 0.91, 0.3247], ["H", "2i", 0.49, 0.373, 0.6962], ["O", "2i", -0.0072, 0.0733, 0.22], ["O", "2i", 0.2772, 0.5069, 0.3295], ["S", "2i", 0.1042, 0.605, 0.3674], ["Cl", "2i", 0.5119, 0.2375, 0.1175]], "relaxed_in": "r²SCAN+rVV10", "starting_structure": "a measured one from the Crystallography Open Database"}, "values": {"electron_mass_mₑ": 6.0, "electron_masses_by_direction_mₑ": {"at 17° from [10−1]": 2.8, "at 13° from b": 11, "at 13° from [1−11]": 18}, "electron_density_of_states_mass_mₑ": 7.4, "effective_density_of_conduction_states_at_300_K_per_cm3": 5e+20, "conduction_bottom_at": "near k = (0, 0.27, 0.49)", "distance_to_the_next_conduction_band_eV": 0.0, "hole_mass_mₑ": 6.1, "hole_masses_by_direction_mₑ": {"at 3° from c": 2.9, "at 13° from [110]": 10, "at 16° from [1−10]": 21}, "hole_density_of_states_mass_mₑ": 7.0, "effective_density_of_valence_states_at_300_K_per_cm3": 4.6e+20, "valence_top_at": "near k = (0.35, −0.02, 0.04)", "distance_to_the_next_valence_band_eV": 0.13}, "ground_state": {"method": "r²SCAN+rVV10", "program": "dft", "energy_above_hull_meV_per_atom": 246, "magnetic_order": "none"}, "notes_on_the_results": {"notes": ["The remaining notes are on the crystal's structure and ground state.", "Its volume ends 6% smaller than in the measured structure from which it began. The calculation leaves out thermal and zero-point expansion."], "on_the_method": {"known_error": "We have no test on crystals of molecules or on bands as narrow as its electrons' and holes', whose masses depend strongly on the functional, and whose real carriers often hop as small polarons."}}, "run_times": {"this_property": ["r²SCAN+rVV10 single point with band energies, 6 runs (74 atoms, 18 k-points): from 10 s (bands at 2 k-points) to 4.2 min (bands at 320 k-points) on 16 vCPUs, summing to 11 min.", "BoltzTraP2, band interpolation and Boltzmann transport (74 atoms, 4 bands, 545 irreducible k-points): 4 s on 4 vCPUs (AMD EPYC).", "Together these used 2.8 vCPU-hours."]}}